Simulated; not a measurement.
{"formula": "Rb2ZnCrS4", "space_group": "Fddd", "property": "effective masses", "method": {"name": "r²SCAN+rVV10 without spin–orbit coupling or phonons, as the bare bands' conductivity masses, averaged over each edge's carriers at 300 K", "program": "The DFT code and BoltzTraP2 26.3.1"}, "notes": ["A carrier's mass is the harmonic mean over directions.", "The distance to the next band is the least at one k-point, among the states within 0.1 eV of the edge.", "The masses are averaged over magnetic domains.", "The moments are held in their order, which a real crystal may have lost at 300 K. Another order, even of nearly the same energy, can halve or double a heavy mass.", "The remaining notes are on the crystal's structure and ground state.", "Without a U, the gap in r²SCAN+rVV10 of a compound with moments on an open d shell can be several times too narrow.", "r²SCAN+rVV10 can choose the wrong magnetic order, or give one to a crystal that really has none."], "caution": "Some of these results are doubtful; see the notes after them.", "values": {"electron_mass_mₑ": 5.8, "electron_masses_by_direction_mₑ": {"along a": 3.2, "along b": 5.5, "along c": 46}, "electron_density_of_states_mass_mₑ": 7.2, "effective_density_of_conduction_states_at_300_K_per_cm3": 4.8e+20, "distance_to_the_next_conduction_band_of_its_spin_eV": 0.0, "hole_mass_mₑ": 9.8, "hole_masses_by_direction_mₑ": {"along b": 4.8, "along a": 16, "along c": 30}, "hole_density_of_states_mass_mₑ": 8.4, "effective_density_of_valence_states_at_300_K_per_cm3": 6.1e+20, "distance_to_the_next_valence_band_of_its_spin_eV": 0.01}, "structure": {"origin_choice": 2, "cell": {"a": 5.639, "b": 13.105, "c": 23.309}, "sites": [["Rb", "16g", 0.125, 0.125, 0.3025], ["Zn", "8a", 0.125, 0.125, 0.125], ["Cr", "8b", 0.125, 0.125, 0.625], ["S", "32h", 0.1077, 0.2792, 0.8223]], "relaxed_in": "r²SCAN+rVV10", "starting_structure": "a calculated one from the Alexandria database"}, "ground_state": {"method": "r²SCAN+rVV10", "program": "dft", "energy_above_hull_meV_per_atom": 67, "magnetic_order": "antiferromagnetic"}, "notes_on_the_results": {"notes": ["The gap of these bands, 1.28 eV, is well under HSE06's, 2.35, but HSE06 can overstate the gaps of such compounds, so either may be the nearer.", "The magnetic cell is twice as large as the crystal's primitive cell. That folds the bands, so the next band can be the same one, brought from another wavevector."], "on_the_method": {"known_error": "We have no test on magnets or on bands as narrow as its electrons' and holes', whose masses depend strongly on the functional, and whose real carriers often hop as small polarons."}}, "run_times": {"this_property": ["r²SCAN+rVV10 single point with band energies, 6 runs (32 atoms, 60 k-points, spin-polarised): from 48 s (bands at 1 k-point) to 8.0 min (bands at 320 k-points) on 16 vCPUs, summing to 21 min.", "BoltzTraP2, band interpolation and Boltzmann transport (32 atoms, 20 bands, 540 irreducible k-points): 6 s on 4 vCPUs (AMD EPYC).", "Together these used 5.7 vCPU-hours."]}}